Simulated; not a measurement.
{"formula": "PbTeO3", "space_group": "P4_1", "property": "point defect", "of": {"defect": "N on O's site", "site": ["O", "4a", 0.0634, 0.8801, 0.9521]}, "method": {"name": "r²SCAN supercell at one k-point, searched from several starting structures in PBEsol, relaxed in VASP, given its energies by single points in our DFT code, corrected for its size, and set against HSE06's band edges", "program": "VASP 6.6.1 for the supercells' structures, with our DFT code for their energies, our DFT code for the band edges and the permittivity, and pydefect 0.10.1 for the correction", "known_error": "Twenty-four acceptors' levels were 0.26 eV from measured ones on average, and mostly too deep; formation energies were 0.5 eV off for Schottky and Frenkel pairs, nearly all in halides, and a like calculation of neutral oxygen vacancies was 0.8 eV off. All those tests but the oxygen vacancies' had VASP's energies for the supercells, and not our DFT code's. The cells weren't relaxed again in our DFT code, which would usually change the energies only slightly. A capture's relaxation and emission peak are more sensitive to that."}, "notes": ["N₂ and O₂ are taken as no richer than at 1000 K and 1 bar, and all else is at 0 K.", "The remaining notes are on the crystal's structure and ground state.", "The gap in r²SCAN is typically 20 to 30% too narrow, by our tests.", "With spin–orbit coupling a gap in r²SCAN is usually too narrow, so it needn't be nearer the real one than the gap without."], "caution": "Some of these results are doubtful; see the notes after them.", "values": {"host_band_gap_eV": 3.82, "stable_charges": null, "transition_levels": [{"charges": "+3/+2", "above_valence_band_eV": null, "below_conduction_band_eV": null}, {"charges": "+2/+1", "above_valence_band_eV": null, "below_conduction_band_eV": null}, {"charges": "+1/-1", "above_valence_band_eV": null, "below_conduction_band_eV": null}], "formation_energy_with_fermi_level_at_valence_band_top_eV": {"+3": null, "+2": null, "+1": null, "0": 3.93, "-1": 5.24}, "formation_energy_with_fermi_level_in_mid_gap_eV": 3.33, "growth_for_these_energies": {"favours_the_defect": "most", "chemical_potentials_from_elements_at_0_K_eV": {"N": -1.03, "O": -1.69}, "in_equilibrium_with": ["N₂ gas at 1000 K and 1 bar", "solid PbTe from the Materials Project"]}, "unpaired_electrons": {"+3": null, "+2": null, "+1": 0, "-1": 0}, "capture_of_a_carrier": {"charge_before": 0, "captures": "electron", "zero_phonon_line_eV": 2.51, "relaxation_energy_eV": 1.11, "mean_phonon_energy_meV": 36, "huang_rhys_factor": null, "classical_barrier_to_nonradiative_capture_eV": null, "emission_peak_if_radiative_eV": 1.4, "emission_width_at_300_K_eV": 0.61}}, "structure": {"cell": {"a": 5.363, "c": 11.998}, "sites": [["Pb", "4a", 0.2442, 0.2441, 0], ["Te", "4a", 0.2497, 0.2562, 0.4913], ["O", "4a", 0.018, 0.6143, 0.3387], ["O", "4a", 0.0634, 0.8801, 0.9521], ["O", "4a", 0.1215, 0.4773, 0.5976]], "relaxed_in": "r²SCAN", "starting_structure": "a calculated one from the Materials Project"}, "ground_state": {"method": "r²SCAN", "program": "our DFT code", "energy_above_hull_meV_per_atom": 0, "magnetic_order": "none"}, "notes_on_the_results": {"notes": ["Charges from +3 to −1 were calculated, in a supercell of 80 atoms whose images lie 10.7 Å apart. There, at one mean-value k-point, away from Γ, VASP relaxed 19 defect structures with PBEsol, and then, with r²SCAN, the best at each charge that the defect held. A relaxation stops, often at its first step in the second functional, once it is predicted to gain under 4 meV more in the first or 8 meV in the second, and that gain is counted. One that runs out of steps may have up to 50 meV left. The size correction (after Kumagai and Oba) uses a static permittivity of 22 to 28 by axis. Of three sites it is on the one that is lowest at a charge of −1, by 0.10 and 0.12 eV in PBEsol. Its other charges were started only there, and on another site its levels may differ.", "Aligned by the mean electrostatic potential, HSE06's valence-band top lies 0.46 eV below r²SCAN's, and its conduction-band bottom 0.20 eV above r²SCAN's, whose gap is 3.16 eV with the supercell's settings. These values leave out spin–orbit coupling, which narrows the ground state's gap by 0.19 eV. Unless it is said below, a deep level stays put while those edges move, so its depth changes by that edge's shift.", "The formation energies and levels are from single points in our DFT code with r²SCAN, at the same k-point, on the structures that VASP relaxed: the perfect cell's and the defect's at charges of +3, +2, +1, 0 and −1. The elements' energies are our DFT code's too, as the chemical potentials are. The structures, the spins, the orbitals that decide which states count and the relaxation that follows a capture are VASP's. So are r²SCAN's own gap and band edges above, and the energy by which the perfect crystal traps a carrier, which therefore compares only roughly with the energies here.", "At a charge of −1, it has 1 Te at 1.91 Å and 2 Pb at 2.21 to 2.40 Å, where O had 1 Te at 1.89 Å and 1 Pb at 2.25 Å. At a charge of +2, with one unpaired electron and 84% of the atoms' spin on one N and one O, it has 1 O at 1.29 Å and 1 Pb at 2.41 Å, where O had 1 Te at 1.89 Å and 1 Pb at 2.25 Å (of which 1 Te is now 2.11 Å away), and lies 0.3 Å off the site, and one O atom has moved 1.7 Å towards the defect's site. At a charge of +3, it has 1 O at 1.21 Å, where O had 1 Te at 1.89 Å and 1 Pb at 2.25 Å (of which 1 Pb is now 2.56 Å away and 1 Te is now 2.21 Å away), and lies 0.3 Å off the site, and one O atom has moved 1.6 Å towards the defect's site.", "At a charge of 0 the defect can capture an electron from the conduction-band bottom, which frees 2.51 eV. The atoms then move, by 5.7 amu^½ Å in mass-weighted distance, and give 1.11 eV to phonons, so the emission peaks at 1.40 eV. Of that relaxation, 0.29 eV is the correction for the cell's size, mostly for the ions' polarisation beyond it. The motion and its forces are only those within the cell. By the forces that set off that motion, the phonons' mean energy is 36 meV. That makes the band 0.47 eV wide at half its height in the cold, and 0.61 eV at 300 K. The classical barrier to capture and the Huang–Rhys factor are too sensitive to the small forces that were left on the initial structure to be given. Any error in HSE06's gap passes into these energies. This capture is at the level (0/−1), 1.31 eV above the valence-band top and 2.51 eV below the conduction-band bottom. That isn't among the levels above, since the state at a charge of 0 misses being stable by 0.15 eV where it comes nearest. In that state, with one unpaired electron and 75% of the atoms' spin on one N, it has 1 Te at 1.99 Å and 1 Pb at 2.31 Å, where O had 1 Te at 1.89 Å and 1 Pb at 2.25 Å. Stiff modes rule the phonons' mean energy, so a Huang–Rhys factor made from it would be a lower bound. The electron is taken from its band's edge, though by this method it first traps itself in this crystal, by 0.45 eV, which would lower the zero-phonon line by as much. In our tests in GaN, this method's emission peaks were 0.15 to 0.9 eV too low.", "The spin isn't settled, since with two unpaired electrons the charge of +3 lies only about 0.06 eV higher than with none.", "The closed shell at a charge of +1 came out unstable beside a stable open one, from whose structure it wasn't started. So a lower form or spin of it may have been missed, and its energy and levels aren't settled.", "These numbers aren't settled, and are only for information. With the Fermi level at the valence-band top, the formation energy came out at 2.69 eV at a charge of +1.", "Its structure at a charge of +1 isn't described here, and may differ by bonds that are broken or made. Each charge's spin was chosen at a k-point that splits degenerate levels, and in PBEsol unless another came close there, so a higher one may be the true one. Only the nearest neighbours are listed, so longer bonds may be left out. In such a compound of Pb, HSE06's gap may be too wide as well as too narrow, and the levels' depths err with it. The edges' error also passes into the formation energies of charged states, and of those with a shallow or localised carrier.", "With two or more holes, this defect may have a lower structure than the search found, since the atoms around it can then bond or move in more ways than were tried. So the values that this is likeliest to change aren't given, and the others are for the structures that were found."]}, "run_times": {"this_property": ["Our DFT code, r²SCAN single point, 7 runs: from 16 s (20 atoms, 36 k-points) to 2.6 min (80 atoms, 1 k-point, spin-polarised, charged cell) on 4 vCPUs (Intel Xeon), summing to 8.4 min.", "Our DFT code, HSE06 single point with band energies (20 atoms, 16 k-points, bands at 3 k-points): 86 s on 16 vCPUs (Intel Xeon).", "Our DFT code, r²SCAN single point with band energies (20 atoms, 64 k-points, bands at 4 k-points): 12 s on 4 vCPUs (AMD EPYC 9R45).", "Our DFT code, r²SCAN DFPT Γ-point phonons, permittivity and Born charges with their ground state (20 atoms, 36 k-points, further k-points of its own for the field's response): 4.5 min on 4 vCPUs (Intel Xeon Platinum 8375C).", "pydefect, finite-size charge corrections, 23 runs: 1 to 4 s each on 4 vCPUs (AMD EPYC), summing to 54 s.", "Its runs, timed or not, include those on the perfect crystal, and any on an element, but not those behind its hull of competing phases."]}}